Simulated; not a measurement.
{"formula": "CaMn2O6", "space_group": "C2/m", "property": "orbital make-up of the electronic states", "method": {"name": "r²SCAN+U (U = 1.7 eV on Mn), with Löwdin's projections of the states", "program": "our DFT code", "known_error": "In our tests on eleven compounds of Cr to Ni, VASP's U, which acts on other orbitals than our DFT code's, gave the d states 1 to 9 points more of the valence edge, in one made the lowest empty state another band's, and moved the d states' centre up by up to 0.4 eV and the anion's p down by up to 0.6 in the five where those were compared, while another choice of orbitals often changes a share by 10 to 60% of itself."}, "notes": ["Our DFT code projects the states on free atoms' orbitals, made orthogonal by Löwdin's method, and our own script averages over energy, so counts and shares are approximate.", "A shell's centre is the mean energy of the middle 80% of its filled states, over all its element's atoms, and its marks are the means around their 10% and 90% points. Its count includes its share of the bonds, so a formally empty shell has one too.", "What a shell has below the lowest energy that is counted, as in the 2s bands of N, O and F, is left out, so its count can be short.", "Energies are from the valence-band top, and states are counted down to −12 eV. A shell may have gaps between its marks, so its centre is a mean and needn't be a level. Weight in a distant band can pull a mark far out, and the centre too.", "The U lowers the filled states of the shell that it acts on and raises the empty ones, so these figures depend on its size.", "The shares of the highest filled and the lowest empty state are means over any states that are degenerate with them. Those within 0.3 eV can differ, since a flatter band nearby can outweigh that state.", "The rest of the states lies in shells that aren't named, such as most elements' outer s, or in no orbital, as between the atoms. Most metals' empty p shells aren't projected on, so their neighbours' counts and shares take in part of that weight.", "The empty d shell of Ca is projected on for the shares, and not for the counts.", "The d shell of Ca is wide enough to take in part of the neighbours' states, so its weight in the filled states can be too high.", "The remaining notes are on the crystal's structure and ground state.", "In our tests on oxides, the gap in r²SCAN with a U missed measured ones by 0.5 eV on average, and was about as often too wide as too narrow.", "r²SCAN+U can choose the wrong magnetic order, or give one to a crystal that really has none."], "caution": "The crystal's structure or ground state is in some doubt; see the notes after the results.", "structure": {"cell": {"a": 4.717, "b": 8.885, "c": 5.057, "beta": 90.49}, "sites": [["Ca", "2a", 0, 0, 0], ["Mn", "4h", 0, 0.3445, 0.5], ["O", "4i", 0.387, 0, 0.7169], ["O", "8j", 0.1573, 0.1782, 0.315]], "relaxed_in": "r²SCAN+U (U = 1.7 eV on Mn)", "starting_structure": "a calculated one from the Open Quantum Materials Database"}, "values": {"filled_shells": {"Mn 3d": {"electrons_per_atom": 4.8, "centre_eV": -3.73, "lower_mark_eV": -5.6, "upper_mark_eV": -1.1}, "O 2p": {"electrons_per_atom": 4.8, "centre_eV": -2.63, "lower_mark_eV": -5.0, "upper_mark_eV": -0.7}}, "shares_within_0.3_eV_of_the_valence_band_top_percent": {"O 2p": 83, "Mn 3d": 14, "Ca 3d": 1, "the rest": 2}, "shares_within_0.3_eV_of_the_conduction_band_bottom_percent": {"O 2p": 88, "Mn 3d": 9, "Ca 3d": 1, "the rest": 2}, "shares_of_the_highest_filled_state_percent": {"O 2p": 87, "Mn 3d": 12, "the rest": 2}, "shares_of_the_lowest_empty_state_percent": {"O 2p": 91, "Mn 3d": 5, "Ca 3d": 1, "the rest": 3}}, "ground_state": {"method": "r²SCAN+U", "program": "our DFT code", "energy_above_hull_meV_per_atom": 176, "magnetic_order": "antiferromagnetic", "kind_of_order_is_decided_in_this_method": false}, "notes_on_the_results": {"notes": ["The remaining notes are on the crystal's structure and ground state.", "The crystal's relaxation began in space group P-31m with 9 atoms in the primitive cell, and didn't keep that symmetry.", "The magnetic order is undecided, since the states that were compared may fill their orbitals differently.", "Against the structure on which the magnetic orders were first compared, the lowest one's relaxation strains the crystal by up to 4.7% and shifts atoms by up to 0.19 Å."]}, "run_times": {"this_property": ["Our DFT code, r²SCAN+U single point with density of states, 2 runs (18 atoms, 144 k-points, 924-point k-mesh for the density of states, spin-polarised): 52 to 56 s each on 16 vCPUs (AMD EPYC).", "Of these, the runs added for the analysis of the shells (methods run: r²SCAN+U) used 15 vCPU-minutes.", "Of these, the runs added for the analysis of the band edges (methods run: r²SCAN+U) used 14 vCPU-minutes.", "A calculation may also rest on runs that weren't added for it."]}}